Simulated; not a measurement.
{"formula": "SrTiO3", "space_group": "I4/mcm", "property": "surface energy and band edges", "of": {"face": "(1 0 1)", "termination": "half a plane of SrO3, with Ti at 1.09 Å, SrO3 at 2.22 Å and Ti at 3.35 Å beneath it as cut"}, "method": {"name": "r²SCAN on a slab, with HSE06 for the band edges that are marked so", "program": "dft", "known_error": "In our tests on ten faces, ionisation energies were on average 0.4 eV off in HSE06 and 0.8 in r²SCAN, and up to 1.1 and 1.7 too low (MgO), and seven faces' affinities 0.3 and 0.4 eV off on average, and up to 0.9 and 1.2; the surface energy is untested."}, "notes": ["The cut leaves half of one plane on each side, and a face that ends in a whole plane can have very different values.", "The cut breaks 30.3 Sr–O (2.67 to 2.86 Å) and 11.4 Ti–O (1.96 Å) bonds per nm², for the two new faces together.", "The slab is bare and stoichiometric. A learned potential (PET-OMat) chose its cut and starting positions, from which r²SCAN relaxed it, with its middle held. A reconstruction may have been missed.", "The remaining notes are on the crystal's structure and ground state.", "The gap in r²SCAN is typically 20 to 30% too narrow, by our tests."], "caution": "Some of these results are doubtful; see the notes after them.", "structure": {"cell": {"a": 5.518, "c": 7.827}, "sites": [["Sr", "4b", 0, 0.5, 0.25], ["Ti", "4c", 0, 0, 0], ["O", "4a", 0, 0, 0.25], ["O", "8h", 0.2333, 0.7333, 0]], "relaxed_in": "r²SCAN", "starting_structure": "a calculated one from the Materials Project", "slab": {"atoms": 100, "thickness_A": 22.5, "surface_cell": {"a": 5.52, "b": 9.58, "gamma": 90.0}}}, "values": {"surface_energy_J_per_m2": 1.4, "ionisation_energy_eV": 6.19, "electron_affinity_eV": 3.88, "ionisation_energy_hse06_eV": 6.93, "electron_affinity_hse06_eV": 3.55, "gap_at_face_eV": 2.31, "tensile_surface_stress_averaged_over_directions_N_per_m": -0.9, "outer_atoms_move_out_from_slab_middle_A": {"O": {"least": -0.25, "greatest": 0.4}, "Sr": 0.07}}, "measured": ["Measured on SrTiO3 (perovskite, Pm-3m): electron affinity 4.1 eV (single crystal).", "Measured on SrTiO3 (perovskite, Pm-3m): electron affinity 4.1 eV.", "Measured on SrTiO3 (Pm-3m): electron affinity 3.9 eV.", "Measured on SrTiO3 (cubic perovskite, Pm-3m): ionisation energy 7.5 eV ((001) face, photoelectron spectroscopy)."], "ground_state": {"method": "r²SCAN", "program": "dft", "energy_above_hull_meV_per_atom": 0, "magnetic_order": "none"}, "notes_on_the_results": {"notes": ["Relaxing moves O atoms by up to 1.4 Å, so the values are of a face that has rearranged, and may no longer end as it was cut."]}, "run_times": {"this_property": ["The learned potential PET-OMat, first guess at the structure, which DFT may not use (10 atoms): 7 s on 4 vCPUs (Intel Xeon).", "The learned potential PET-OMat, screening and relaxations of candidate slabs, 3 runs (at most 128 atoms): from 55 s (1 face) to 6.9 min (12 faces) on 16 vCPUs (Intel Xeon), summing to 9.2 min.", "r²SCAN relaxation in a fixed cell, 5 runs (cell with vacuum): from 16 s (50 atoms, 9 k-points, 5 steps) to 89 s (100 atoms, 6 k-points, 11 steps) on 16 vCPUs (AMD EPYC), summing to 3.0 min.", "r²SCAN relaxation in a fixed cell (30 atoms, 9 k-points, cell with vacuum, 5 steps): 31 s on 4 vCPUs (AMD EPYC).", "r²SCAN single point, 9 runs: from 7 s (10 atoms, 108 k-points) to 40 s (50 atoms, 16 k-points, cell with vacuum) on 4 vCPUs (AMD EPYC), summing to 3.2 min.", "r²SCAN single point, 5 runs (cell with vacuum): from 14 s (60 atoms, 12 k-points) to 65 s (100 atoms, 12 k-points) on 16 vCPUs (AMD EPYC), summing to 2.7 min.", "r²SCAN single point with band energies, 3 runs (cell with vacuum): from 23 s (50 atoms, 36 k-points, bands at 17 k-points) to 2.6 min (100 atoms, 12 k-points, bands at 18 k-points) on 16 vCPUs (AMD EPYC), summing to 3.7 min.", "r²SCAN single point with band energies (10 atoms, 75 k-points, bands at 1 k-point): 4 s on 4 vCPUs (AMD EPYC).", "HSE06 single point with band energies (10 atoms, 75 k-points, bands at 3 k-points): 12 s on 16 vCPUs (AMD EPYC).", "HSE06 single point, 3 runs (cell with vacuum): from 1.8 min (30 atoms, 9 k-points) to 27 min (60 atoms, 6 k-points) on 16 vCPUs (AMD EPYC), summing to 32 min.", "Together these used 14 vCPU-hours.", "These runs were for 3 cuts of its faces together."]}}